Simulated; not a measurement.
{"formula": "K2Al2O(PO4)2", "space_group": "P-1", "property": "spin–orbit splittings at the band edges", "method": {"name": "r²SCAN with spin–orbit coupling", "program": "dft", "known_error": "In our tests on 11 semiconductors with no atom heavier than tellurium, r²SCAN's split-off energies were typically 5% under the measured ones (in Carrier and Wei, arXiv:cond-mat/0403409), while its gaps are usually too narrow, and its spin splittings have had only one test against measurement (Sakano et al., arXiv:1205.3005)."}, "notes": ["The bands, and so the gap, were made self-consistent with spin–orbit coupling, with no atom moved.", "The crystal has an inversion, which with time reversal keeps every level twofold, so no band's spins are split.", "Coordinates of k are in the reciprocal axes of the conventional cell.", "The remaining notes are on the crystal's structure and ground state.", "The gap in r²SCAN is typically 20 to 30% too narrow, by our tests."], "values": {"r²SCAN_gap_without_the_coupling_eV": 5.57, "r²SCAN_gap_with_the_coupling_eV": 5.57, "valence_top_at": "zone-boundary point k = (−0.5, 0.5, 0.5)", "conduction_bottom_at": "Γ", "valence_spin_splitting_meV": 0, "valence_spin_splitting_coefficient_α_eV_Å": 0, "conduction_spin_splitting_meV": 0, "conduction_spin_splitting_coefficient_α_eV_Å": 0}, "structure": {"cell": {"a": 4.827, "b": 7.175, "c": 7.315, "alpha": 99, "beta": 105.49, "gamma": 109.92}, "sites": [["K", "2i", 0.1816, 0.8234, 0.6424], ["Al", "2i", 0.1672, 0.2398, 0.9764], ["P", "2i", 0.3702, 0.6645, 0.2441], ["O", "1a", 0, 0, 0], ["O", "2i", 0.0603, 0.6967, 0.2158], ["O", "2i", 0.28, 0.4285, 0.1994], ["O", "2i", 0.401, 0.2188, 0.5533], ["O", "2i", 0.4924, 0.7405, 0.0807]], "relaxed_in": "r²SCAN", "starting_structure": "a calculated one from the Open Quantum Materials Database"}, "ground_state": {"method": "r²SCAN", "program": "dft", "energy_above_hull_meV_per_atom": 18, "magnetic_order": "none"}, "notes_on_the_results": {"notes": ["Without the coupling, neither edge is a threefold level that lies clear of the other bands, so no split-off energy is given."]}, "run_times": {"this_property": ["r²SCAN+SOC single point with band energies (15 atoms, 60 k-points, with a search for the band edges over many further k-points): 10 s on 16 vCPUs (AMD EPYC)."]}}